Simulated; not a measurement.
{"property": "capture of carriers at a defect's level", "host": "wurtzite AlN", "formula": "AlN", "space_group": "P6_3mc", "defect": "Ta on a site of Al", "symbol": "Ta_Al", "level": "(0/-1)", "series": ["Capture at the levels of Ta_Al in wurtzite AlN", "Capture at the (0/-1) level of Ta_Al in wurtzite AlN, alone and with a neighbouring defect", "Capture at the (0/-1) level of defects on a site of Al in wurtzite AlN", "Capture at the (0/-1) level of Ta on a cation's site, in several hosts"], "method": "Every value is calculated by DFT, and not measured, in our plane-wave PAW DFT code. Each is under its method's name: the screened hybrid HSE06; DD-r²SCAN, which is r²SCAN with a share of 1/ε∞ = 0.236 of unscreened exact exchange; the middle-range hybrid HISS; or plain r²SCAN, whose gap is too narrow. The cell has 160 sites, on r²SCAN's lattice, with one mean-value k-point and smooth cutoffs centred on 480 eV (HSE06 and HISS) and 510 eV (DD-r²SCAN and r²SCAN). Each charge's start came from a search of many sites, shapes and spins in r²SCAN and HSE06. HSE06 relaxed those starts. To find two states that a downhill path joins, one charge's structure is then given the other charge and relaxed. Each method relaxed both states at those spins, and followed each along the line through the minima, with closed shells kept unpolarised. Lower electronic states were searched for at both minima's structures, and not at the other points. The points take a looser SCF tolerance than the default, which moved a test's energy by under 0.2 meV. Where the carrier leaves its orbital on the defect, the difference of the two curves is extended as a straight line. Levels have Kumagai and Oba's correction (Phys. Rev. B 89, 195205), and count from that method's own band edges. The ions beyond the cell are added, as a second vibration that a point charge displaces, to the relaxation energies, Huang–Rhys factors, light, barriers and cross-sections. Cross-sections follow Alkauskas, Yan and Van de Walle (Phys. Rev. B 90, 075202), on each method's anharmonic curves. All take HSE06's electron–phonon coupling with the bands within 26 meV of the edge, uncorrected for the cell's charge, and a point charge's Sommerfeld factor at HSE06's harmonic mean mass. That analysis is by our own code. There is no spin–orbit coupling, dispersion term, vibrational entropy or narrowing of the gap by vibrations.", "lab_check": {"result": "This kind missed most of the marks that were set before it was compared with measurements. Only its levels passed. The figures are HSE06's, mostly for Si, Ge and GaN, and no gate oxide or silicon nitride was checked.", "levels": "Passed in HSE06 and DD-r²SCAN, and missed in the other two. 55 of 57 were found, and missed by 0.13 eV on average (10% of the gap), and by up to 0.67. DD-r²SCAN's missed by 0.13, HISS's by 0.18 and r²SCAN's by 0.28. Differences within a host missed by 0.14 eV, which is 90% of their mean size, though those over 0.2 eV had the right sign in 93% of pairs. The only three in oxides (Ga₂O₃ and ZnO) were all about 0.4 eV too shallow (34 to 71% of their depth). HSE06's gaps of GaN and AlN are 8% too narrow, and the other hybrids' 5 to 16% too wide. Oxides' gaps may be further off.", "relaxation_energies": "Missed. 20 were too large by 0.17 eV on average (53% of the measured mean), as an offset and not a factor, and the other hybrids' were larger still. In GaN about 0.07 eV of that comes from how the measured ones are defined. Changes within a host were good to 28%, and those over 0.1 eV had the right sign in 96% of pairs. Ten phonon energies were 37% too low, largely as they leave out the ions beyond the cell.", "light": "Missed. All 16 energies were too low, by 0.45 eV on average (17%; DD-r²SCAN's missed by 12% and HISS's by 11%) and by up to 1.3 in ZnO, though changes over 0.2 eV within a host all had the right sign. Ten widths in GaN were within 11% on average, but their order was unreliable.", "cross_sections": "Missed badly. 30 of 44 got a value. The 16 that release under three times their relaxation energy were off by a median factor of 10, and by up to 10⁵. The other 14 were off by a median factor of about 6,000, and by up to 10¹⁰ or more, nearly all too low, as were all 7 at attractive centres.", "barriers": "Missed. The cross-sections' own had a value for only 11, which missed by 0.02 eV on average, or as much as their size. Of the 16 classical barriers on the curves, 8 were under 0.1 eV, and the rest were 0.12 to 2.3 eV. So a high barrier or a small cross-section here doesn't show that the real capture is slow."}, "known_error": "A random sample, of 69 levels of 25 defects, was repeated in HSE06 in a cell about twice as large, at one k-point. In gaps over 2 eV the levels moved by 0.3% of the gap on average, the relaxation energies by 1.5% of their mean and the barriers by 5% of theirs. In narrower gaps those were 1.3%, 7% and 27%, the last mostly in a few cases. Cross-sections typically moved under twofold, but at worst by over 10⁵ (in Ge). By the later, fuller set of those repeats, about one in nine distances between the minima, and one in seven Huang–Rhys factors, moved by 10% or more. Searching 26 crossings in all coordinates changed their barriers by about 20% of their mean, and lowered 5 by over 0.1 eV. In a small cell, VASP's HSE06 repeated 172 sums of the two relaxation energies to 0.3% of their mean in the wider gaps, and to 0.5% in the narrower. In one more it ended in another electronic state, and was 55% higher. A barrier that rests on an extended curve is rough. Searching 47 defects again, with three times the random moves, found a state that was over 0.1 eV lower at 5 of their 154 stable charges (3%), all in oxides.", "definitions": "Q is the mass-weighted distance along the straight line from the higher charge's minimum (x = 0) to the lower's (x = 1). A charge's relaxation energy is its energy at the other's structure above its own minimum. Its phonon energy is from the cell's curvature along Q about that minimum, and its Huang–Rhys factor counts the phonons in its relaxation. A barrier on the curves is the least classical energy at which the two states meet, with the carrier at its band's edge. Tunnelling or a crossing off the line can make a real activation energy far lower, and a repulsive centre's field adds to it. Marcus's is (released − λ)²/4λ, for the mean relaxation energy λ, where the two are within twofold. A capture is inverted if it releases more than the final charge's relaxation energy. Light's energies are vertical ones, between the level and that band's edge. They're given where they lie in the gap and both charges keep the carrier on the defect, and don't show that it glows. A width is at half height, for a Gaussian. It takes one vibration along the line for all those in the cell, and so is narrower than they would give wherever soft and stiff ones both take part. A cross-section is for direct capture by many phonons alone, into one final structure, and is the coefficient over √(3kT/m), with the density-of-states mass. It leaves out capture through excited or hydrogen-like states, other vibrations, Auger capture and light, so a real one can be far larger. The carrier is taken to be in its band, though many oxides trap holes by themselves. A host's atom between the sites, with an empty site beside it, has sometimes just swung aside by about 1 Å, with its bonds whole. A small v is a vacancy.", "notes_with_values_in_HSE06_unless_they_name_another_method": ["Some of these results are doubtful; see the notes after them."], "band_gap_eV": {"HSE06": 5.59, "DD-r²SCAN": 6.65, "HISS": 6.62, "r²SCAN": 4.91}, "level_above_valence_band_eV": {"HSE06": 5.22, "DD-r²SCAN": 5.68, "HISS": 5.75, "r²SCAN": 4.61}, "distance_between_the_minima_u½Å": {"HSE06": 2.95, "DD-r²SCAN": 5.1, "HISS": 4.88, "r²SCAN": 5.35}, "longest_move_of_an_atom_Å": {"HSE06": 0.19, "DD-r²SCAN": 0.34, "HISS": 0.33, "r²SCAN": 0.36}, "part_of_each_relaxation_energy_from_ions_beyond_the_cell_eV": 0.2, "states": [{"charge": 0, "net_spin_μB": 2, "structure_in_HSE06": "One Ta lies 0.32 Å from a 4-fold site of Al, with 5 N at 2.04 to 2.65 Å.", "relaxation_energy_eV": {"HSE06": 1.12, "DD-r²SCAN": 1.23, "HISS": 1.24, "r²SCAN": 1.15}, "phonon_energy_meV": {"HSE06": 31, "DD-r²SCAN": 23, "HISS": 23, "r²SCAN": 22}, "Huang_Rhys_factor": {"HSE06": 31.0, "DD-r²SCAN": 47.0, "HISS": 46.0, "r²SCAN": 45.0}}, {"charge": -1, "net_spin_μB": 3, "structure_in_HSE06": "One Ta lies on a 4-fold site of Al, with 5 N at 2.08 to 2.79 Å.", "relaxation_energy_eV": {"HSE06": 0.78, "DD-r²SCAN": 0.96, "HISS": 0.91, "r²SCAN": 0.85}, "phonon_energy_meV": {"HSE06": 27, "DD-r²SCAN": 21, "HISS": 21, "r²SCAN": 19}, "Huang_Rhys_factor": {"HSE06": 23.0, "DD-r²SCAN": 38.0, "HISS": 36.0, "r²SCAN": 35.0}}], "electron_capture": {"reaction": "Ta_Al(0) + e⁻ → Ta_Al(-1)", "centre": "neutral", "energy_released_eV": {"HSE06": 0.37, "DD-r²SCAN": 0.97, "HISS": 0.87, "r²SCAN": 0.29}, "barrier_rests_on_an_extended_curve_in": "DD-r²SCAN and HISS", "barrier_on_the_curves_eV": {"HSE06": 0.08, "DD-r²SCAN": 0.0, "HISS": 0.01}, "Marcus's_barrier_eV": {"HSE06": 0.09, "DD-r²SCAN": 0.0, "HISS": 0.01, "r²SCAN": 0.12}, "absorbed_light_that_frees_the_carrier_eV": {"HSE06": 1.49, "DD-r²SCAN": 2.2, "HISS": 2.11, "r²SCAN": 1.44}, "doubts_on_the_cross_section": "The coupling was taken at a minimum beyond the stretch over which the curves follow one orbital, so it may be another orbital's.", "direct_multiphonon_cross_section_at_300_K_cm²": {"HSE06": 1.2e-15, "DD-r²SCAN": 6.5e-14, "HISS": 5.3e-14, "r²SCAN": 2.2e-16}, "its_range_among_the_hybrids_in_decades": 1.7, "in_HSE06": {"coupling_eV_per_u½Å": 0.044, "coupling_taken_at": "Ta_Al(-1)", "Sommerfeld_factor_at_300_K": 1.0, "coefficient_at_300_K_cm³_per_s": 2.5e-08, "cross_section_cm²": {"150 K": 6.8e-16, "450 K": 1.6e-15}, "its_activation_energy_near_300_K_eV": 0.02}}, "hole_capture": {"reaction": "Ta_Al(-1) + h⁺ → Ta_Al(0)", "centre": "attractive", "energy_released_eV": {"HSE06": 5.22, "DD-r²SCAN": 5.68, "HISS": 5.75, "r²SCAN": 4.61}, "barrier_rests_on_an_extended_curve_in": "HSE06, DD-r²SCAN, HISS and r²SCAN", "barrier_on_the_curves_eV": {"HSE06": "over 2.5", "DD-r²SCAN": "over 2.5", "HISS": "over 2.5", "r²SCAN": "over 2.5"}, "Marcus's_barrier_eV": {"HSE06": "over 2.5", "DD-r²SCAN": "over 2.5", "HISS": "over 2.5", "r²SCAN": "over 2.5"}, "emitted_light_eV": {"HSE06": 4.11, "DD-r²SCAN": 4.45, "HISS": 4.51, "r²SCAN": 3.46}, "absorbed_light_that_frees_the_carrier_eV": {"DD-r²SCAN": 6.64}, "doubts_on_the_cross_section": "In HSE06 the capture releases over three times its relaxation energy, where one vibration gives far too little, and other routes usually take over. The coupling was taken at a minimum beyond the stretch over which the curves follow one orbital, so it may be another orbital's. An attractive centre often captures much faster through its hydrogen-like states.", "direct_multiphonon_cross_section_at_300_K_cm²": {"HSE06": "under 1e-24", "DD-r²SCAN": "under 1e-24", "HISS": "under 1e-24", "r²SCAN": "under 1e-24"}, "in_HSE06": {"coupling_eV_per_u½Å": 0.0043, "coupling_taken_at": "Ta_Al(0)", "Sommerfeld_factor_at_300_K": 16.0}}, "agreement_between_methods": {"the_level_lies": {"in the gap's upper half": "HSE06, DD-r²SCAN, HISS and r²SCAN"}, "the_lower_barrier_on_the_curves_is": {"the electron's": "HSE06, DD-r²SCAN, HISS and r²SCAN"}, "the_electron's_capture_is": {"not inverted": "HSE06, HISS and r²SCAN", "inverted": "DD-r²SCAN"}, "the_hole's_capture_is": {"inverted": "HSE06, DD-r²SCAN, HISS and r²SCAN"}, "range_of_λ_among_the_hybrids_as_percent_of_its_mean": 14}, "atoms_in_HSE06": {"orbital_that_takes_the_carrier": "By Löwdin's projections at x = 0.5 and one k-point, which can make like atoms differ, it has 42% on Ta1 (mostly d), 8% on Al2 (mostly p), 8% on Al1 (mostly p) and 5% on N2 (mostly p), and 3% on the half of the atoms that is furthest from the defect.", "bonds_and_near_distances_that_change_most_Å_from_0_to_-1": ["N5–Ta1 2.650 → 2.791", "N2–Ta1 2.040 → 2.153", "Al1–N7 1.872 → 1.944", "N8–Al2 1.876 → 1.947", "Al4–N1 1.862 → 1.815", "N1–Ta1 2.040 → 2.087"], "columns": "atom | place at x = 0, in Å from the defect's middle | move to x = 1, in Å | moments at x = 0 and 1, in μB | Bader charges likewise", "nearest_atoms": ["Ta1 | 0.00 0.00 0.00 | -0.13 -0.08 0.11 | 1.26 1.62 | 1.86 1.45", "N1 | -1.74 1.01 -0.32 | -0.02 0.11 -0.05 | 0.06 0.12 | -2.31 -2.38", "N2 | 1.74 1.01 -0.32 | -0.04 -0.03 0.02 | 0.06 0.07 | -2.31 -2.36", "N3 | 0.00 -2.02 -0.32 | 0.08 -0.07 -0.06 | 0.07 0.12 | -2.31 -2.38", "N4 | 0.00 0.00 2.22 | 0.03 0.02 0.08 | 0.06 0.08 | -2.34 -2.37", "N5 | 0.00 0.00 -2.65 | 0.00 0.00 -0.03 | 0.03 0.02 | -2.48 -2.49", "Al1 | -3.17 0.01 0.33 | 0.12 -0.04 -0.01 | 0.02 0.13 | 2.48 2.46", "Al2 | -1.58 -2.75 0.33 | 0.02 0.12 -0.01 | 0.02 0.13 | 2.48 2.46", "Al3 | 1.59 2.75 0.33 | -0.01 -0.02 -0.01 | 0.02 0.02 | 2.48 2.48", "Al4 | -1.59 2.75 0.33 | 0.01 0.04 -0.01 | 0.02 0.03 | 2.48 2.48", "N6 | -3.10 -1.79 -0.27 | -0.07 -0.04 -0.04 | 0.00 0.07 | -2.48 -2.53", "N7 | -4.69 0.91 -0.28 | 0.03 -0.02 0.01 | 0.00 0.01 | -2.48 -2.48", "N8 | -1.57 -4.53 -0.27 | 0.00 0.04 0.01 | 0.00 0.01 | -2.48 -2.48"]}, "curves_in_HSE06": {"columns": "x | Q in u½Å | the cell's energy in eV above its own minimum, of Ta_Al(0) | of Ta_Al(-1). Brackets mark a point that the curve leaves out, as one charge's electrons are changing their state there or before it, and a dash one that wasn't obtained.", "points": ["-1.55 | -4.57 | 2.598 | –", "-1.15 | -3.38 | 1.406 | –", "-0.76 | -2.24 | 0.608 | –", "-0.38 | -1.12 | 0.147 | (0.894)", "0.00 | 0.00 | 0.000 | (0.580)", "0.25 | 0.74 | 0.061 | 0.365", "0.50 | 1.47 | 0.241 | 0.175", "0.75 | 2.21 | 0.531 | 0.046", "1.00 | 2.95 | (0.919) | 0.000", "1.44 | 4.24 | (1.491) | 0.161", "1.84 | 5.42 | – | 0.624", "2.23 | 6.57 | – | 1.425", "2.61 | 7.71 | – | 2.624"]}, "host_crystal": {"primitive_cell_Å": ["3.1071 0.0000 0.0000", "-1.5536 2.6908 0.0000", "0.0000 0.0000 4.9789"], "supercell_matrix": [[-4, 0, 0], [1, -2, 2], [2, 5, 0]], "nearest_image_Å": 12.4, "means_over_directions_in_r²SCAN": {"optical_permittivity": 4.24, "static_permittivity": 8.23, "mean_longitudinal_optical_phonon_meV": 113}, "masses_of_one_band_and_valley_in_HSE06": {"electron": {"density_of_states": 0.3, "harmonic_mean": 0.3}, "hole": {"density_of_states": 1.6, "harmonic_mean": 0.64}}}, "notes_on_the_results": {"notes_with_values_in_HSE06_unless_they_name_another_method": ["In HSE06, DD-r²SCAN, HISS and r²SCAN the carrier changes its orbital on the defect between the minima. The curves keep to one orbital, so barriers beyond that change are less sure."]}, "run_times": ["HSE06 relaxation and search for lower electronic states in our DFT code, 3 runs (160 atoms): 22 to 34 s each on one H100.", "HSE06 in our DFT code: both charges' relaxations, the points of both curves, and the searches for lower electronic states (160 atoms): 213 s on one H100.", "HSE06 relaxation of the perfect supercell, and band edges in the primitive cell, in our DFT code (160 atoms): 16 s on one H200.", "HSE06 electron–phonon couplings with the band edges in our DFT code (160 atoms): 104 s on one H100.", "DD-r²SCAN in our DFT code: both charges' relaxations, the points of both curves, and the searches for lower electronic states (160 atoms): 280 s on one H100.", "DD-r²SCAN relaxation of the perfect supercell, and band edges in the primitive cell, in our DFT code (160 atoms): 17 s on one H200.", "HISS in our DFT code: both charges' relaxations, the points of both curves, and the searches for lower electronic states (160 atoms): 250 s on one H100.", "HISS relaxation of the perfect supercell, and band edges in the primitive cell, in our DFT code (160 atoms): 34 s on one H200.", "r²SCAN in our DFT code: both charges' relaxations, the points of both curves, and the searches for lower electronic states (160 atoms): 744 s on 32 vCPUs (Intel Xeon 6975P-C).", "r²SCAN relaxation of the perfect supercell, and band edges in the primitive cell, in our DFT code (160 atoms): 12 s on one H200."]}